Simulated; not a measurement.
{"formula": "Y6RuIn3", "space_group": "P2_1/m", "property": "Bader charges", "method": {"name": "r²SCAN, with Bader's analysis of the density", "program": "our DFT code", "known_error": "In our tests on over 100 crystals, our DFT code's and VASP's mean charges of an element differed by 0.01 e in the median, and by about 0.3 e at most, in perchlorates, where our DFT code's match a calculation with all the electrons."}, "notes": ["Sites are numbered by element in the order of the structure's list, and are given only where an element's atoms differ by 0.05 e or more.", "A Bader charge is not an oxidation state: in a salt it's usually smaller, and in an alloy it also counts how the atoms share the space.", "Our own script averages the atoms' charges, and gives any maximum of the density on a bond between two like atoms of a non-metal or metalloid to those atoms.", "Electrons between the atoms, as in an electride, count as an atom's unless the density has a maximum there."], "caution": "The crystal's structure or ground state is in some doubt; see the notes after the results.", "structure": {"cell": {"a": 9.192, "b": 5.31, "c": 11.37, "beta": 108.02}, "sites": [["Y", "2e", 0.0402, 0.25, 0.4152], ["Y", "2e", 0.2809, 0.25, 0.0006], ["Y", "2e", 0.3744, 0.25, 0.342], ["Y", "2e", 0.3937, 0.25, 0.6491], ["Y", "2e", 0.6495, 0.25, 0.1699], ["Y", "2e", 0.8113, 0.25, 0.8355], ["Ru", "2e", 0.5392, 0.25, 0.9064], ["In", "2e", 0.0925, 0.25, 0.7166], ["In", "2e", 0.7238, 0.25, 0.5252], ["In", "2e", 0.9899, 0.25, 0.1213]], "relaxed_in": "r²SCAN", "starting_structure": "a calculated one from the Alexandria database"}, "values": {"mean_charges_e": {"Y": 1.3, "Ru": -2.78, "In": -1.67}, "charges_of_unlike_sites_e": {"Y1": 1.32, "Y2": 1.45, "Y3": 1.09, "Y4": 1.22, "Y5": 1.41, "Y6": 1.33, "In1": -1.49, "In2": -2.08, "In3": -1.45}, "mean_basin_volumes_Å3": {"Y": 19.2, "Ru": 36.5, "In": 37.4}}, "ground_state": {"method": "r²SCAN", "program": "our DFT code", "energy_above_hull_meV_per_atom": 73, "magnetic_order": "antiferromagnetic", "kind_of_order_is_decided_in_this_method": false}, "notes_on_the_results": {"notes": ["The remaining notes are on the crystal's structure and ground state.", "The magnetic order is undecided, since the lowest states are too close to rank with confidence. DFT often gives a metal weak moments that the real one lacks, so this one's may not be real."]}, "run_times": {"this_property": ["Our DFT code, r²SCAN single point with Bader charges (40 atoms, 96 k-points, spin-polarised): 19 min on 16 vCPUs (Intel Xeon)."]}}